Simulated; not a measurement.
{"formula": "Ra2LuAg5S6", "space_group": "C2/m", "property": "electric field gradients and quadrupole couplings", "method": {"name": "r²SCAN", "program": "dft", "known_error": "In our tests on 74 crystals, 83 quadrupole couplings of various elements lay typically 10% from the measured ones, and within 25% four times in five, though small ones can be far off."}, "notes": ["The gradients are for atoms at rest. Vzz is the tensor's principal value of largest size. A coupling is the size of eQVzz/h, for the isotope's tabulated quadrupole moment Q (Stone, IAEA, INDC(NDS)-0833, 2021). A site's number counts its element's sites in the structure's order.", "Spin–orbit coupling is left out, which can move the gradients at and beside Lu. In our tests it moved some heavy elements' by next to nothing, and Bi's in Bi₂Se₃ by over half.", "We haven't compared a gradient at Ra with measurement, so the known error doesn't cover it.", "The remaining notes are on the crystal's structure and ground state.", "Nearly all the compounds of Ra from which the hull is built are copies of like elements' compounds, so a missing competing phase is likelier than usual.", "r²SCAN puts Cu's and Ag's filled d levels too high, so such a compound's gap is typically 0.6 to 1.1 eV too narrow, and can close."], "caution": "Some of these results are doubtful; see the notes after them.", "structure": {"cell": {"a": 14.102, "b": 4.214, "c": 11.22, "beta": 94.62}, "sites": [["Ag", "2a", 0, 0, 0], ["Ag", "4i", 0.0215, 0, 0.2504], ["Ag", "4i", 0.3612, 0, 0.0459], ["Ra", "4i", 0.2535, 0, 0.7058], ["Lu", "2d", 0, 0.5, 0.5], ["S", "4i", 0.1202, 0, 0.4545], ["S", "4i", 0.1588, 0, 0.0928], ["S", "4i", 0.4187, 0, 0.2709]], "relaxed_in": "r²SCAN", "starting_structure": "a guess, made by putting other elements into another crystal's structure, with its cell estimated from like compounds, by learned potentials and a fit to DFT's volumes"}, "values": {"sites": {"Ag1": {"Vzz_1e21_V_per_m2": -15.0, "asymmetry": 0.27}, "Ag2": {"Vzz_1e21_V_per_m2": -1.27, "asymmetry": 0.78}, "Ag3": {"Vzz_1e21_V_per_m2": 10.2, "asymmetry": 0.13}, "Ra": {"Vzz_1e21_V_per_m2": -7.22, "asymmetry": 0.35}, "Lu": {"Vzz_1e21_V_per_m2": 7.49, "asymmetry": 0.31, "isotope": "175Lu", "quadrupole_coupling_size_MHz": 632, "highest_NQR_line_MHz": 134}, "S1": {"Vzz_1e21_V_per_m2": -2.58, "asymmetry": 0.38, "Vzz_axis": "at 89° to its shortest bond (to Ag)", "isotope": "33S", "quadrupole_coupling_size_MHz": 4.34, "highest_NQR_line_MHz": 2.22}, "S2": {"Vzz_1e21_V_per_m2": 4.76, "asymmetry": 0.37, "Vzz_axis": "at 14° to its shortest bond (to Ag)", "isotope": "33S", "quadrupole_coupling_size_MHz": 7.99, "highest_NQR_line_MHz": 4.09}, "S3": {"Vzz_1e21_V_per_m2": 1.69, "asymmetry": 0.82, "Vzz_axis": "along its bonds to Ag and Lu", "isotope": "33S", "quadrupole_coupling_size_MHz": 2.84, "highest_NQR_line_MHz": 1.57}}}, "ground_state": {"method": "r²SCAN", "program": "dft", "energy_above_hull_meV_per_atom": 0, "magnetic_order": "none"}, "notes_on_the_results": {"notes": ["By Löwdin's projections, S1's p orbital along the axis of Vzz holds 1.63 electrons, and the two across it 1.61 each on average; S2's p orbital along the axis of Vzz holds 1.57 electrons, and the two across it 1.67 each on average; S3's p orbital along the axis of Vzz holds 1.62 electrons, and the two across it 1.64 each on average. These counts move charge from anions to cations, so they compare only between sites with like neighbours, and to about 0.03 electron. In our tests an imbalance of under 0.2 electron followed the gradient poorly.", "Where the asymmetry is near 1, Vzz's sign and axis say little."]}, "run_times": {"this_property": ["r²SCAN single point with electric field gradients (14 atoms, 120 k-points): 57 s on 4 vCPUs (Intel Xeon).", "r²SCAN single point (14 atoms, 120 k-points): 76 s on 4 vCPUs (Intel Xeon).", "Together these used 8.9 vCPU-minutes."]}}